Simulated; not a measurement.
{"formula": "Ru9Zn7Sb8", "space_group": "Fm-3m", "property": "dilute substitutional solute", "of": {"solute": "Cu"}, "method": {"name": "r²SCAN supercell, relaxed in a fixed cell and corrected for its strain", "program": "dft", "known_error": "In pure non-magnetic metals, plain r²SCAN missed 22 measured heats of solution by 0.13 eV on average and up to 0.5, 32 changes of volume by 0.6 Å³ and up to 3.8, with transition metals' the worst, and 18 bindings with a vacancy by 0.07 eV and up to 0.2, and all three heats at saturation were 0.3 to 0.7 eV too high; no compound was checked."}, "notes": ["One atom of Cu took the place of one of Ru or Zn or Sb in a supercell of 96 atoms that repeats every 11.9 Å, and the atoms were relaxed in the fixed cell. Each of six unlike sites was calculated.", "An element's sites are numbered in the order in which the structure lists them.", "The values leave out spin–orbit coupling."], "structure": {"cell": {"a": 11.904}, "sites": [["Ru", "4a", 0, 0, 0], ["Ru", "32f", 0.3765, 0.3765, 0.3765], ["Zn", "4b", 0.5, 0.5, 0.5], ["Zn", "24d", 0, 0.25, 0.25], ["Sb", "8c", 0.25, 0.25, 0.25], ["Sb", "24e", 0.2263, 0, 0]], "relaxed_in": "r²SCAN", "starting_structure": "a measured one from the Crystallography Open Database"}, "values": {"replaces": "Ru", "site": ["Ru", "32f", 0.3765, 0.3765, 0.3765], "heat_of_solution_from_its_element_eV": -0.44, "chemical_potential_of_the_replaced_atom_for_that_heat_from_its_element_eV": -0.12, "heat_of_solution_at_saturation_eV": -0.39, "change_of_volume_Å3_per_solute_atom": -0.5}, "ground_state": {"method": "r²SCAN", "program": "dft", "energy_above_hull_meV_per_atom": 0, "magnetic_order": "none"}, "notes_on_the_results": {"notes": ["Its heat of solution on Ru2 is −0.44 eV, counted from fcc Cu (space group Fm-3m), so dissolving it gives off heat. That is for the growth of the host that favours the solute most, with a chemical potential, counted from the element at 0 K, of −0.12 eV for Ru, in equilibrium with solid RuSb₂ from the Materials Project and solid RuZn₃ from the Materials Project. The heat would be 0.09 eV on Zn1, 0.52 eV on Zn2, 0.92 eV on Ru1, 2.26 eV on Sb1 and 2.61 eV on Sb2, in the growth that favours each. So those differences needn't be site preferences. The Cu prefers the site of Ru2 to that of Zn1 by 0.61 eV where the host is grown poorest in Ru, the site of Ru2 to that of Zn1 by 0.41 eV where it is poorest in Zn, and the site of Ru2 to that of Zn1 by 0.45 eV where it is poorest in Sb. At saturation the heat on Ru2 is −0.39 eV, with chemical potentials, counted from the elements at 0 K, of −0.04 eV for Cu and −0.12 eV for Ru, in equilibrium with solid RuSb₂ from the Materials Project, solid RuZn₃ from the Materials Project and solid RuCuZn₂ from Alexandria. That heat depends on how stable solid RuCuZn₂ really is, for which only a predicted structure was used. With little or no cost even then, it may dissolve far beyond the dilute limit, or form a compound that isn't listed.", "With the Cu on Ru2, relaxing moves the nearest atoms: 4 Zn by under 0.01 Å on average; 4 Sb by 0.08 Å outwards on average; 3 Ru by 0.10 Å inwards. The Cu ends 0.04 Å off the site, and as nearest neighbours has 4 Zn at 2.52 to 2.59 Å, 4 Sb at 2.68 to 2.83 Å and 3 Ru at 2.82 Å. By the cell's stress and the host's bulk modulus, each atom of Cu would shrink the crystal by 0.5 Å³, or 3% of a mean atom's volume. The Cu has next to no moment.", "On Zn1 the Cu would change the volume by −1.9 Å³, has next to no moment, and has 8 Ru at 2.53 Å. On Zn2 it would change the volume by −1.6 Å³, has next to no moment, and has 4 Ru at 2.61 Å and 6 Sb at 2.94 Å. On Ru1 it would change the volume by +6.9 Å³, has next to no moment, and has 6 Sb at 2.78 Å. On Sb1 it would change the volume by −5.8 Å³, has a moment of 0.14 μB, and has 4 Ru at 2.57 Å and 6 Zn at 2.89 Å.", "No site between the atoms was calculated. Each cell was relaxed again after the Cu had been pushed 0.3 Å off its place, so that no symmetry could hold it. That gained no more than 0.02 eV. A lower form may still have been missed. Zero-point motion and the entropy of vibrations are left out."]}, "run_times": {"this_property": ["Choice of a supercell: 2 s on 16 vCPUs (AMD EPYC).", "r²SCAN single point, 15 runs: from 12 s (24 atoms, 500 k-points) to 16 min (96 atoms, 5×5×5 k-mesh, spin-polarised) on 16 vCPUs, summing to 53 min.", "r²SCAN relaxation in a fixed cell, 20 runs (96 atoms, 3×3×3 k-mesh): from 28 s (3 steps) to 30 min (spin-polarised, 7 steps) on 16 vCPUs, summing to 1.7 h.", "Together these used 42 vCPU-hours.", "Its runs, timed or not, include those on the perfect crystal, but not any shared ones behind its elements' energies and its competing phases."]}}